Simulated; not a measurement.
{"formula": "C5H5N9O6", "space_group": "P-1", "property": "refractive index and optical absorption", "method": {"name": "r²SCAN+rVV10 by independent particles, moved to HSE06's gap, without excitons, local fields, phonons or spin–orbit coupling", "program": "dft", "known_error": "In our tests on three crystals of molecules or rare-gas atoms the refractive index was 6 to 9% too high, partly because their relaxed cells are denser than the measured ones."}, "notes": ["Local fields, which are strong in a molecule or a molecular ion, would lower the index most along its bonds, and can halve the birefringence, though they hardly changed a carbonate's.", "The onsets rest on HSE06's gap, which is too narrow in such crystals, and leave out excitons, which lower a real edge and so take back much of that error, or reverse it. In our two tests, that gap lay 0.3 and 0.4 eV above the measured edge of absorption.", "Coordinates of k are in the reciprocal axes of the conventional cell.", "The remaining notes are on the crystal's structure and ground state.", "In a crystal of molecules, the gap in r²SCAN+rVV10 was typically 35 to 45% narrower than by G₀W₀ in our tests."], "values": {"refractive_index_at_long_wavelengths": 1.84, "electronic_permittivity": 3.39, "refractive_index_at_589_nm": 1.92, "refractive_index_at_589_nm_by_polarisation": {"at 50° from b": 1.64, "at 32° from a": 1.96, "at 32° from c": 2.13}, "birefringence_at_long_wavelengths": 0.431, "birefringence_at_589_nm": 0.491, "abbe_number": 13, "onset_of_direct_absorption_at_1_per_μm_eV": 3.65, "onset_above_band_gap_eV": 0.01, "onset_of_direct_absorption_at_10_per_μm_eV": 3.71, "direct_absorption_at_589_nm_per_μm": 0, "efficiency_of_an_ideal_solar_cell_0.5_μm_thick_by_direct_absorption_percent": 0.7}, "structure": {"cell": {"a": 5.214, "b": 8.981, "c": 12.194, "alpha": 109.22, "beta": 99.37, "gamma": 102.85}, "sites": [["C", "2i", 0.0464, 0.4201, 0.1898], ["C", "2i", 0.0592, 0.704, 0.7709], ["C", "2i", 0.1151, 0.2133, 0.4796], ["C", "2i", 0.3166, 0.1725, 0.4231], ["C", "2i", 0.3207, 0.7757, 0.8472], ["H", "2i", 0.0253, 0.8337, 0.0939], ["H", "2i", 0.1069, 0.3598, 0.911], ["H", "2i", 0.1664, 0.1985, 0.8134], ["H", "2i", 0.3133, 0.2608, 0.9601], ["H", "2i", 0.4819, 0.1277, 0.4496], ["O", "2i", 0.1123, 0.7566, 0.3728], ["O", "2i", 0.2084, 0.1255, 0.631], ["O", "2i", 0.2624, 0.0336, 0.066], ["O", "2i", 0.3746, 0.6141, 0.1678], ["O", "2i", 0.4435, 0.0085, 0.8085], ["O", "2i", 0.4773, 0.5243, 0.3096], ["N", "2i", 0.0475, 0.7331, 0.5838], ["N", "2i", 0.0575, 0.257, 0.3237], ["N", "2i", 0.0666, 0.1944, 0.5865], ["N", "2i", 0.1378, 0.2458, 0.8977], ["N", "2i", 0.1403, 0.5764, 0.8988], ["N", "2i", 0.2758, 0.2016, 0.3233], ["N", "2i", 0.3175, 0.5282, 0.2255], ["N", "2i", 0.3664, 0.6963, 0.9213], ["N", "2i", 0.4873, 0.0743, 0.1366]], "relaxed_in": "r²SCAN+rVV10", "starting_structure": "a measured one from the Crystallography Open Database"}, "ground_state": {"method": "r²SCAN+rVV10", "program": "dft", "energy_above_hull_meV_per_atom": 607, "magnetic_order": "none"}, "notes_on_the_results": {"notes": ["Every transition is moved up by 0.92 eV, which makes the least direct gap 3.65 eV, as in HSE06. That is also its band gap, to within 0.02 eV.", "The transition across r²SCAN+rVV10's least direct gap, at a point near k = (0.49, −0.35, 0.3), is weak: its Kane energy 2|p|²/m is 0.27 eV, as a mean over polarisations. The first transition at that point whose mean Kane energy is 1 eV or more lies 1.87 eV higher. But absorption is strong just above that gap, so the transition across the least direct gap doesn't describe the edge.", "Some polarisation reaches 1 per μm at 3.65 eV, and at 3.96 eV all of them do, a spread of 0.31 eV. The first polarisation lies at 22° from c and the last at 37° from a, 89° apart.", "Up to 11 eV, the mean ε₂, smoothed by 0.1 eV, has 6 peaks, of which the lowest in energy and the most prominent are 4.3 at 4.1 eV, 3.8 at 6.0 eV, 1.4 at 8.5 eV and 1.5 at 9.6 eV."]}, "run_times": {"this_property": ["HSE06 single point with band energies (50 atoms, 24 k-points, bands at 7 k-points): 71 s on 32 vCPUs (Intel Xeon).", "r²SCAN+rVV10 single point with independent-particle optics (50 atoms, 36 k-points, 18-point k-mesh for the optics, 228 bands, k·p interpolation between the k-points): 23 s on 16 vCPUs (AMD EPYC).", "r²SCAN+rVV10 single point with independent-particle optics (50 atoms, 36 k-points, 1 k-point for the optics, 71 empty bands): 47 s on 16 vCPUs (Intel Xeon).", "Together these used 57 vCPU-minutes."]}}